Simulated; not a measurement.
{"formula": "RbPbO2", "space_group": "P-1", "property": "orbital make-up of the electronic states", "method": {"name": "r²SCAN, with Löwdin's projections of the states", "program": "our DFT code", "known_error": "In our tests on 61 crystals, our DFT code and VASP agreed within 0.05 eV on a centre and 1 point on a share nine times in ten, but another choice of orbitals often changes a share by 10 to 60% of itself, and typically moves a centre by 0.1 eV, or by 0.3 for an early metal's d and 0.7 for a metal's p."}, "notes": ["Our DFT code projects the states on free atoms' orbitals, made orthogonal by Löwdin's method, and our own script averages over energy, so counts and shares are approximate.", "A shell's centre is the mean energy of the middle 80% of its filled states, over all its element's atoms, and its marks are the means around their 10% and 90% points. Its count includes its share of the bonds, so a formally empty shell has one too.", "What a shell has below the lowest energy that is counted, as in the 2s bands of N, O and F, is left out, so its count can be short.", "Energies are from the valence-band top, and states are counted down to −12 eV, or −17 for Rb 4p and Pb 6s. A shell may have gaps between its marks, so its centre is a mean and needn't be a level. Weight in a distant band can pull a mark far out, and the centre too.", "The shares of the highest filled and the lowest empty state are means over any states that are degenerate with them. Those within 0.3 eV can differ, since a flatter band nearby can outweigh that state.", "The rest of the states lies in shells that aren't named, such as most elements' outer s, or in no orbital, as between the atoms. Most metals' empty p shells aren't projected on, so their neighbours' counts and shares take in part of that weight.", "These states are calculated without spin–orbit coupling, which would split Pb 6p and Rb 4p.", "The remaining notes are on the crystal's structure and ground state.", "The gap in r²SCAN is typically 20 to 30% too narrow, by our tests."], "structure": {"cell": {"a": 6.79, "b": 7.056, "c": 7.765, "alpha": 116.3, "beta": 96.05, "gamma": 103.57}, "sites": [["Rb", "2i", 0.027, 0.2406, 0.2446], ["Rb", "2i", 0.4591, 0.7458, 0.4905], ["Pb", "2i", 0.086, 0.2842, 0.7648], ["Pb", "2i", 0.4925, 0.7612, 0.9994], ["O", "2i", 0.284, 0.5362, 0.7091], ["O", "2i", 0.294, 0.0809, 0.7167], ["O", "2i", 0.2979, 0.4779, 0.0612], ["O", "2i", 0.3248, 0.0103, 0.0923]], "relaxed_in": "r²SCAN", "starting_structure": "a calculated one from the Alexandria database"}, "values": {"filled_shells": {"Rb 4p": {"electrons_per_atom": 5.9, "centre_eV": -9.75, "lower_mark_eV": -10.2, "upper_mark_eV": -9.3}, "Pb 6s": {"electrons_per_atom": 1.3, "centre_eV": -6.27, "lower_mark_eV": -7.1, "upper_mark_eV": -2.0}, "Pb 6p": {"electrons_per_atom": 1.1, "centre_eV": -2.34, "lower_mark_eV": -3.9, "upper_mark_eV": -0.6}, "O 2p": {"electrons_per_atom": 5.0, "centre_eV": -1.53, "lower_mark_eV": -4.3, "upper_mark_eV": -0.5}}, "shares_within_0.3_eV_of_the_valence_band_top_percent": {"O 2p": 74, "Pb 6s": 12, "Pb 6p": 11, "the rest": 3}, "shares_within_0.3_eV_of_the_conduction_band_bottom_percent": {"O 2p": 49, "Pb 6s": 28, "Pb 6p": 7, "the rest": 16}, "shares_of_the_highest_filled_state_percent": {"O 2p": 75, "Pb 6s": 14, "Pb 6p": 10, "the rest": 2}, "shares_of_the_lowest_empty_state_percent": {"O 2p": 48, "Pb 6s": 24, "Pb 6p": 6, "the rest": 23}}, "ground_state": {"method": "r²SCAN", "program": "our DFT code", "energy_above_hull_meV_per_atom": 0, "magnetic_order": "none"}, "notes_on_the_results": {"notes": ["The highest energy at which Rb 4p holds most of the states is −9.15 eV, and the next band begins 1.85 eV above that."]}, "run_times": {"this_property": ["Our DFT code, r²SCAN single point with density of states (16 atoms, 4×4×4 k-mesh, 648-point k-mesh for the density of states): 1.7 min on 16 vCPUs (Intel Xeon)."]}}